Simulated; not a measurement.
{"formula": "Sc2O2S", "space_group": "P-3m1", "property": "refractive index and optical absorption", "method": {"name": "r²SCAN by independent particles, moved to HSE06's gap, without excitons, local fields, phonons or spin–orbit coupling", "program": "dft", "known_error": "In our tests on 54 crystals with direct gaps over 1.2 eV, it missed the refractive index measured below the gap by 3% on average, while Abbe numbers were about a quarter too high, and absorption near the edge was often only half the measured."}, "notes": ["The onsets share the error of HSE06's gap. In our tests on 150 semiconductors to which it gave 1 to 4 eV, HSE06 missed the measured gap by 0.3 eV on average, and was up to about 1 eV too narrow in ionic ones.", "The remaining notes are on the crystal's structure and ground state.", "The gap in r²SCAN is typically 20 to 30% too narrow, by our tests."], "values": {"refractive_index_at_long_wavelengths": 2.36, "electronic_permittivity": 5.57, "refractive_index_at_589_nm": 2.46, "refractive_index_at_589_nm_by_polarisation": {"across c": 2.45, "along c": 2.47}, "birefringence_at_long_wavelengths": 0.021, "birefringence_at_589_nm": 0.019, "abbe_number": 19, "onset_of_direct_absorption_at_1_per_μm_eV": 3.94, "onset_above_band_gap_eV": 0.74, "onset_of_direct_absorption_at_10_per_μm_eV": 4.05, "direct_absorption_at_589_nm_per_μm": 0, "efficiency_of_an_ideal_solar_cell_0.5_μm_thick_by_direct_absorption_percent": 0.0}, "structure": {"cell": {"a": 3.531, "c": 6.257}, "sites": [["Sc", "2d", "1/3", "2/3", 0.2866], ["O", "2d", "1/3", "2/3", 0.6294], ["S", "1a", 0, 0, 0]], "relaxed_in": "r²SCAN", "starting_structure": "a calculated one from the Alexandria database"}, "ground_state": {"method": "r²SCAN", "program": "dft", "energy_above_hull_meV_per_atom": 7, "magnetic_order": "none"}, "notes_on_the_results": {"notes": ["Every transition is moved up by 0.64 eV, which makes the least direct gap 3.93 eV, as in HSE06. The band gap in HSE06 is 3.19 eV, and without phonons nothing is absorbed between the two.", "The transition across r²SCAN's least direct gap, at Γ, is allowed: its Kane energy 2|p|²/m is 2.36 eV, as a mean over polarisations (3.5 across c and 0.03 along c). Several states lie at each end, and the Kane energy is summed over those at one end.", "Some polarisation reaches 1 per μm at 3.93 eV, and at 4.12 eV all of them do, a spread of 0.19 eV. By axis, it is first reached at 3.93 eV across c and 4.12 eV along c.", "Up to 11 eV, the mean ε₂, smoothed by 0.1 eV, has a peak of 9.6 at 6.6 eV.", "Sunlight (AM1.5G) offers 1.1 mA/cm² above the band gap of 3.19 eV, of which a film 500 nm thick on a mirror, with no reflection at its front, absorbs 0.0 by direct transitions. With only the radiative loss of a perfect absorber with that gap, a film's efficiency would be 0.0%. With so indirect a gap a real film also absorbs with a phonon's help, as silicon does, and could be far more efficient.", "The remaining notes are on the crystal's structure and ground state.", "The crystal lies 7 meV per atom above another structure of this formula, a measured one (COD 1537470) in space group P6_3/mmc."]}, "run_times": {"this_property": ["HSE06 single point with band energies (5 atoms, 196 k-points, bands at 2 k-points): 10 s on 16 vCPUs (AMD EPYC).", "r²SCAN single point with independent-particle optics, 2 runs (5 atoms, 288 k-points): 6 s (1 k-point for the optics, 19 empty bands) and 58 s (26 empty bands, k·p interpolation between the k-points) on 4 vCPUs (AMD EPYC).", "Together these used 6.9 vCPU-minutes."]}}